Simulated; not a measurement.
{"formula": "Cs2PaCl6", "space_group": "Fm-3m", "property": "magnetic ground state among collinear orders", "method": {"name": "r²SCAN+rVV10", "program": "dft", "known_error": "On compounds of Ce, Yb and the actinides in our tests, it told rightly whether a magnet has a net moment or is an antiferromagnet in 29 of 41, and gave moments to 30 of 43 that have no magnetic order. Its competing phases and elements may have used any of our builds. Put on one zero, their energies agreed within 0.13 meV per atom in nine of ten, but about one magnetic run in fifty ended in another state."}, "notes": ["The moments are spins alone, and a site's is that within a sphere whose radius is about 0.4 of its atom's shortest bond.", "The values with spin–orbit coupling rest on a further run, with no atom moved and the spins started along c. All the others leave it out.", "Few compounds of Pa have been made, so a missing competing phase is likelier than usual.", "A partly filled 5f shell has several states in r²SCAN, and a calculation can end in one that is up to 0.1 eV per atom above the lowest, with another gap and another ranking of the magnetic orders.", "The moments on protactinium are the spins alone, without the orbital moment, which opposes the spin and is usually as large or larger. The real moments on protactinium, and their order, may be quite different, or they may vanish.", "r²SCAN puts the filled 5f levels of protactinium too high and the empty ones too low, so the real gap may be much wider than r²SCAN's, as it was by 1.5 to 2 eV in our tests of three dioxides.", "With spin–orbit coupling a gap in r²SCAN+rVV10 is usually too narrow, so it needn't be nearer the real one than the gap without."], "caution": "Some of these results are doubtful; see the notes after them.", "structure": {"cell": {"a": 10.554}, "sites": [["Cs", "8c", 0.25, 0.25, 0.25], ["Pa", "4a", 0, 0, 0], ["Cl", "24e", 0.2502, 0, 0]], "relaxed_in": "r²SCAN+rVV10", "starting_structure": "a calculated one from the Alexandria database"}, "values": {"magnetic_order": "ferromagnetic", "kind_of_order_is_decided_in_this_method": false, "net_moment_μB_per_formula_unit": 1.0, "magnetisation_T": 0.04, "site_moments_μB": {"Pa": 0.92}, "with_spin_orbit": {"sizes_of_spin_moments_μB": {"Pa": 0.85}, "net_spin_moment_μB_per_formula_unit": 0.94}, "without_it_on_the_same_k_points": {"sizes_of_spin_moments_μB": {"Pa": 0.92}, "net_spin_moment_μB_per_formula_unit": 1.0}, "list_of_orders": [{"order": "spins opposed in 2/3 of the Pa–Pa pairs at 7.46 Å", "energy_meV_per_magnetic_atom": -0.1}, {"order": "spins opposed in half of the Pa–Pa pairs at 7.46 Å", "energy_meV_per_magnetic_atom": -0.1}, {"order": "parallel spins", "energy_meV_per_magnetic_atom": 0}, {"order": "no moments", "energy_meV_per_magnetic_atom": 594}]}, "ground_state": {"method": "r²SCAN+rVV10", "program": "dft", "energy_above_hull_meV_per_atom": 11}, "notes_on_the_results": {"notes": ["By their coarse meshes of k-points, the list's energies can be several meV off.", "The crystal lies 11 meV per atom above another structure of this formula, one built by analogy with a form of Cs₂UCl₆, in space group P-3m1.", "The magnetic order is undecided, since the lowest states are too close to rank with confidence. One of them has opposed spins and no net moment, and the values are for another. The spins lie 7.5 Å or more apart and hardly couple, so they would be paramagnetic at all but the lowest temperatures.", "No state is clearly lower than this one, of those found from four collinear starts. The list's distances and energies, per Pa, are from rougher runs with fewer k-points, on the structure relaxed from parallel spins. With the full k-points, and relaxed only where that promised a gain, the best other state lies 0.1 meV per Pa lower. That is so slight that parallel spins are shown by convention. The gap depends on the order: in r²SCAN+rVV10 and on the same k-points, another state, with opposed spins and no net moment, has a gap that is 0.05 eV wider. In the list, the state at +594 is a metal."]}}